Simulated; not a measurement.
{"material": "amorphous SiO₂/largely crystalline HfO₂ with an oxide layer of 50% Ag and 50% Mg", "family": "dipole layers between amorphous silica and largely crystalline hafnia", "design": {"dopant": "Mg", "codopant": "Ag", "share": 50}, "added_cations_1e14_per_cm2": {"Ag": 3.63, "Mg": 3.63}, "method": "Learned potentials made this structure. NEP89 quenched the two films, and PET-MAD relaxed them, and then, with every mass set to 25 u, melted the middle of the stack at 5000 K, held it at 3200 K for 4.5 ps, cooled it to 1400 K in 9 ps and then to 100 K, and relaxed it. r²SCAN at 500 eV (PAW, Γ point, dipole correction) then relaxed it for up to 12 steps, towards 0.12 eV/Å. Atoms tagged 0 stayed where the potentials put them, and those tagged 2 moved as one body. The undoped stacks' and crystalline oxides' values were calculated beforehand in the DFT code, with the same PAW files. A threshold shift is the vacuum step of a blank, which is the same stack with a layer of HfO₂, less this stack's.", "check_against_measurements": "This method missed its check: for six elements, differences between mean shifts were 0.32 V off, where 0.25 was allowed and predicting no change gives 0.44. That supports a large change's direction, and not its size. The other quantities are unchecked. No measured shift was compared for Ag.", "limits": "There is no silicon channel, gate metal or fixed charge, and the layer was put at the interface by hand. The potentials have no explicit long-range electrostatics. PET-MAD's energies favour large dipoles more than r²SCAN's do, so it probably exaggerates differences between layers. The slab's free faces can set its gap. The melt's height is fixed by an assumed volume for each oxide, which the added thickness mostly repeats.", "note": "This is one small glass. Its step scatters from glass to glass by 0.6 to 1.2 V, depending on the layer, so only the mean of many is a prediction. A state's shares are as the DFT code divides it among the atoms, and another division would give other shares.", "zero_of_the_shifts": "The blank only adds HfO₂ to HfO₂, which should shift nothing, yet its vacuum step lies 0.26 ± 0.05 V from that of the stack with no layer, for an unknown cause. So the zero of these shifts is unsure by about that much, and those from the blank were mostly more negative than the measured ones.", "threshold_shift_of_all_cells_V": {"mean": -0.776, "standard_error": 0.081, "cells": 123, "mean_from_the_stack_with_no_layer": -0.506}, "r2SCAN": {"vacuum_step_hafnia_less_silica_eV": -0.715, "slab_gap_eV": 2.167, "highest_filled_state_shares": {"O": 0.47, "Si": 0.0, "Hf": 0.03, "Mg": 0.01, "Ag": 0.48}, "lowest_empty_state_shares": {"O": 0.45, "Si": 0.22, "Hf": 0.03, "Mg": 0.01, "Ag": 0.3}, "threshold_shift_V": -0.312, "largest_force_left_eV_per_angstrom": 0.242, "dopants": {"Ag": {"effective_coordination_number": 3.81, "oxygen_bond_angstrom": 2.354, "share_of_its_oxygens_on_Si": 0.64, "share_of_its_oxygens_on_Hf": 0.64}, "Mg": {"effective_coordination_number": 4.47, "oxygen_bond_angstrom": 2.03, "share_of_its_oxygens_on_Si": 0.56, "share_of_its_oxygens_on_Hf": 0.78}}, "Si_O_Si_bridges": 38, "oxygens_on_one_Si": 19, "O_O_bonds": 0}, "structure_from_the_learned_potentials": {"cell_angstrom": [10.5, 10.5, 28.0], "elements": "O Si O Si O O O O O O Si O Si O O O O Si O Si O O O Si O O Si O O O O Si Si Si O O Si O Si O O O O O O O Si Si Si O Si O Si Si O Si O O O O Si O Si Si O O O O O O Si O O Hf O O O O O O O Hf O O Hf O O Hf Hf Hf Hf O O O O O Hf O O O O O Hf O Hf Hf Hf O Hf O Hf Hf O O O Hf O Hf Hf O O O O Hf O O O O O O Hf O O Hf O O Hf O O Hf Hf O O O Mg Mg Mg Ag O O Ag Ag Mg O O Ag O O", "tags": "10001100010110110101101110011001111100011100111000100111100001000000010011211212221112221112221121211221212112211211211221221222211222112112221111111111111111", "positions_angstrom": [[1.547, 3.293, 10.072], [8.499, 0.38, 6.43], [6.005, 5.307, 8.022], [9.253, 5.872, 6.965], [6.507, 1.65, 12.441], [6.998, 3.72, 9.876], [2.183, 1.842, 8.21], [8.112, 10.235, 7.873], [0.698, 2.908, 6.29], [6.254, 8.898, 9.142], [9.8, 2.844, 7.137], [9.036, 5.334, 10.412], [0.992, 1.852, 9.349], [5.594, 0.103, 7.403], [0.814, 0.795, 10.526], [8.756, 0.539, 11.536], [1.512, 9.627, 7.879], [6.323, 8.395, 10.648], [10.091, 1.973, 8.474], [8.857, 6.858, 9.882], [4.282, 3.951, 9.7], [7.318, 10.379, 5.418], [6.689, 0.866, 9.858], [2.854, 4.131, 10.385], [4.999, 7.605, 11.239], [7.854, 5.862, 6.132], [1.434, 7.113, 6.115], [1.247, 7.863, 14.657], [2.744, 8.168, 9.831], [1.994, 0.681, 5.85], [9.397, 4.352, 7.503], [2.647, 8.33, 13.998], [0.294, 0.562, 17.442], [4.906, 6.174, 14.622], [7.472, 3.024, 18.21], [4.08, 10.066, 11.107], [5.011, 2.874, 6.215], [5.503, 6.865, 5.914], [4.252, 7.87, 5.922], [7.348, 7.113, 10.617], [3.75, 7.319, 14.669], [2.649, 8.041, 12.379], [9.069, 6.907, 8.228], [4.816, 9.271, 5.206], [9.836, 7.937, 10.549], [2.717, 5.367, 11.306], [8.138, 4.096, 11.057], [2.5, 8.381, 8.271], [2.096, 2.129, 6.606], [8.59, 2.023, 6.407], [3.597, 8.582, 11.165], [5.71, 4.23, 5.634], [5.738, 3.947, 8.898], [7.986, 9.942, 17.741], [9.254, 3.079, 11.558], [7.16, 0.58, 11.422], [2.049, 2.578, 16.503], [1.685, 7.072, 7.735], [0.053, 6.23, 5.997], [9.991, 10.393, 6.124], [1.025, 9.971, 6.349], [7.133, 4.505, 12.287], [6.66, 10.376, 8.585], [6.28, 5.552, 6.421], [3.852, 8.416, 7.389], [5.303, 1.534, 5.333], [3.381, 3.003, 6.181], [5.571, 2.79, 7.759], [1.128, 8.597, 5.52], [1.517, 2.006, 13.505], [5.718, 0.02, 5.78], [2.946, 6.941, 5.43], [10.083, 2.013, 17.557], [10.103, 1.671, 12.805], [6.377, 9.46, 20.974], [7.906, 0.194, 19.178], [7.612, 8.382, 17.772], [6.374, 4.214, 20.975], [2.272, 7.824, 17.357], [8.127, 3.888, 22.786], [8.127, 9.139, 22.787], [4.625, 5.328, 21.269], [6.34, 6.844, 14.305], [1.383, 0.11, 18.591], [9.548, 3.704, 18.68], [9.875, 9.462, 20.97], [1.133, 1.445, 22.734], [8.125, 0.076, 21.26], [0.749, 6.244, 16.244], [2.618, 3.286, 18.209], [3.252, 9.583, 18.133], [9.879, 1.487, 20.779], [4.627, 1.445, 22.733], [2.873, 4.215, 20.976], [6.971, 5.999, 16.945], [9.67, 7.339, 15.892], [4.627, 0.075, 21.261], [10.064, 4.734, 17.129], [1.124, 3.885, 22.794], [0.868, 0.257, 15.921], [8.155, 5.411, 19.209], [6.376, 6.738, 20.784], [2.875, 7.991, 22.365], [0.985, 4.916, 14.914], [2.875, 2.738, 22.361], [3.783, 6.511, 17.584], [9.876, 2.741, 22.362], [0.989, 3.574, 19.257], [10.132, 9.248, 15.018], [1.121, 9.138, 22.788], [1.126, 5.326, 21.268], [6.178, 1.419, 18.647], [6.575, 3.425, 15.368], [2.878, 1.492, 20.773], [8.201, 9.239, 14.93], [2.76, 1.154, 15.083], [4.622, 3.886, 22.789], [6.181, 4.176, 17.141], [5.83, 3.177, 13.597], [9.879, 4.21, 20.974], [8.119, 1.448, 22.731], [9.553, 9.964, 17.257], [1.132, 6.698, 22.737], [1.124, 0.078, 21.26], [3.606, 0.156, 16.644], [2.88, 6.741, 20.781], [2.874, 9.466, 20.979], [9.875, 6.737, 20.784], [8.128, 6.697, 22.739], [9.43, 2.302, 14.476], [6.739, 6.862, 18.729], [6.374, 1.488, 20.775], [4.627, 9.135, 22.787], [6.377, 7.989, 22.366], [2.316, 5.153, 17.643], [2.956, 9.88, 14.16], [9.876, 7.994, 22.363], [4.644, 0.186, 19.168], [4.752, 2.857, 18.013], [6.374, 2.74, 22.359], [8.128, 5.327, 21.266], [4.626, 6.695, 22.743], [4.799, 5.051, 13.428], [5.06, 5.467, 18.826], [6.254, 6.218, 12.38], [7.693, 7.483, 15.711], [0.15, 3.242, 15.736], [0.891, 6.557, 11.374], [4.628, 5.439, 16.059], [4.824, 8.075, 18.258], [7.688, 0.916, 14.858], [2.247, 4.179, 13.226], [10.184, 9.731, 11.218], [6.772, 9.502, 11.708], [4.232, 2.234, 14.226], [2.937, 1.086, 12.047], [10.453, 10.095, 13.203], [6.855, 0.379, 17.024]]}, "structure_after_r2SCAN": {"cell_angstrom": [10.5, 10.5, 28.0], "elements": "O Si O Si O O O O O O Si O Si O O O O Si O Si O O O Si O O Si O O O O Si Si Si O O Si O Si O O O O O O O Si Si Si O Si O Si Si O Si O O O O Si O Si Si O O O O O O Si O O Hf O O O O O O O Hf O O Hf O O Hf Hf Hf Hf O O O O O Hf O O O O O Hf O Hf Hf Hf O Hf O Hf Hf O O O Hf O Hf Hf O O O O Hf O O O O O O Hf O O Hf O O Hf O O Hf Hf O O O Mg Mg Mg Ag O O Ag Ag Mg O O Ag O O", "tags": "10001100010110110101101110011001111100011100111000100111100001000000010011211212221112221112221121211221212112211211211221221222211222112112221111111111111111", "positions_angstrom": [[1.559, 3.388, 9.986], [8.499, 0.38, 6.43], [6.005, 5.307, 8.022], [9.253, 5.872, 6.965], [6.665, 1.678, 12.384], [7.028, 3.722, 9.82], [2.183, 1.842, 8.21], [8.112, 10.235, 7.873], [0.698, 2.908, 6.29], [6.326, 8.877, 9.095], [9.8, 2.844, 7.137], [9.125, 5.316, 10.348], [1.005, 1.94, 9.332], [5.594, 0.103, 7.403], [0.885, 0.873, 10.506], [8.852, 0.458, 11.381], [1.512, 9.627, 7.879], [6.408, 8.405, 10.604], [10.091, 1.973, 8.474], [8.993, 6.853, 9.885], [4.304, 4.004, 9.732], [7.318, 10.379, 5.418], [6.694, 0.881, 9.837], [2.837, 4.272, 10.345], [5.082, 7.558, 11.086], [7.854, 5.862, 6.132], [1.434, 7.113, 6.115], [1.347, 8.049, 14.476], [2.73, 8.182, 9.821], [1.994, 0.681, 5.85], [9.397, 4.352, 7.503], [2.803, 8.484, 13.92], [0.312, 0.845, 17.089], [4.983, 6.191, 14.366], [7.552, 3.25, 17.907], [4.224, 10.008, 10.936], [5.011, 2.874, 6.215], [5.503, 6.865, 5.914], [4.252, 7.87, 5.922], [7.48, 7.154, 10.604], [3.843, 7.406, 14.714], [2.852, 8.051, 12.362], [9.069, 6.907, 8.228], [4.816, 9.271, 5.206], [10.038, 7.836, 10.576], [2.59, 5.606, 11.092], [8.228, 4.072, 10.923], [2.5, 8.381, 8.271], [2.096, 2.129, 6.606], [8.59, 2.023, 6.407], [3.696, 8.541, 11.07], [5.71, 4.23, 5.634], [5.738, 3.947, 8.898], [7.997, 10.299, 17.275], [9.333, 2.996, 11.262], [7.255, 0.569, 11.363], [2.098, 2.92, 16.128], [1.685, 7.072, 7.735], [0.053, 6.23, 5.997], [9.991, 10.393, 6.124], [1.025, 9.971, 6.349], [7.301, 4.506, 12.2], [6.66, 10.376, 8.585], [6.28, 5.552, 6.421], [3.852, 8.416, 7.389], [5.303, 1.534, 5.333], [3.381, 3.003, 6.181], [5.571, 2.79, 7.759], [1.128, 8.597, 5.52], [1.698, 2.103, 13.178], [5.718, 0.02, 5.78], [2.946, 6.941, 5.43], [10.111, 2.289, 17.156], [10.282, 1.677, 12.491], [6.336, 9.871, 20.472], [7.909, 0.551, 18.696], [7.63, 8.755, 17.333], [6.333, 4.625, 20.473], [2.286, 8.21, 17.041], [8.086, 4.298, 22.284], [8.085, 9.55, 22.285], [4.583, 5.739, 20.767], [6.335, 6.96, 13.927], [1.283, 0.391, 18.325], [9.551, 3.93, 18.286], [9.834, 9.873, 20.468], [1.092, 1.856, 22.232], [8.084, 0.488, 20.758], [0.706, 6.408, 15.839], [2.696, 3.746, 17.773], [3.161, 9.862, 17.93], [9.837, 1.898, 20.277], [4.586, 1.856, 22.231], [2.832, 4.626, 20.474], [6.644, 6.554, 16.496], [9.634, 7.539, 15.535], [4.586, 0.486, 20.759], [10.033, 4.944, 16.688], [1.083, 4.296, 22.292], [0.96, 0.508, 15.619], [7.943, 5.72, 18.632], [6.335, 7.149, 20.282], [2.834, 8.402, 21.863], [0.911, 5.186, 14.368], [2.834, 3.15, 21.859], [3.815, 6.913, 16.97], [9.835, 3.152, 21.86], [1.03, 3.938, 18.784], [10.19, 9.433, 14.79], [1.08, 9.55, 22.286], [1.084, 5.737, 20.766], [6.152, 1.731, 18.152], [6.734, 3.777, 15.231], [2.837, 1.903, 20.271], [8.283, 9.47, 14.52], [2.862, 1.358, 14.844], [4.58, 4.296, 22.287], [6.295, 4.606, 17.014], [6.02, 3.289, 13.505], [9.838, 4.622, 20.473], [8.078, 1.86, 22.229], [9.575, 10.255, 16.838], [1.091, 7.109, 22.235], [1.083, 0.489, 20.758], [3.567, 0.502, 16.487], [2.839, 7.152, 20.279], [2.833, 9.877, 20.477], [9.834, 7.148, 20.282], [8.086, 7.108, 22.237], [9.606, 2.448, 14.11], [6.593, 7.388, 18.284], [6.333, 1.899, 20.273], [4.586, 9.546, 22.285], [6.336, 8.4, 21.864], [2.294, 5.581, 17.113], [3.182, 10.009, 14.054], [9.835, 8.405, 21.861], [4.673, 0.501, 18.742], [4.818, 3.237, 17.676], [6.333, 3.151, 21.857], [8.086, 5.738, 20.764], [4.585, 7.106, 22.241], [4.848, 5.112, 13.13], [4.918, 5.854, 18.402], [6.322, 6.175, 12.106], [7.655, 7.769, 15.267], [0.184, 3.469, 15.354], [0.624, 6.397, 12.302], [4.625, 5.366, 15.723], [4.787, 8.432, 17.883], [7.835, 1.158, 14.478], [2.56, 4.138, 12.938], [10.334, 9.678, 11.069], [6.813, 9.513, 11.676], [4.377, 2.39, 14.054], [3.209, 1.141, 11.804], [10.672, 10.157, 12.982], [6.868, 0.695, 16.522]]}, "run_times": ["melt and quench of 2 cells with the learned potential PET-MAD, 64 runs (158 atoms): 2,712 to 5,168 s each on 4 vCPUs (AMD EPYC, Intel Xeon).", "r²SCAN relaxation, 124 runs (158 atoms): 103 to 993 s each on 16 vCPUs (AMD EPYC, Intel Xeon).", "HSE06 single point, 3 runs (158 atoms): 887 to 1,082 s each on 16 vCPUs (Intel Xeon)."]}